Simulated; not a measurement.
{"formula": "PbIn2UBr8", "space_group": "P-1", "property": "orbital make-up of the electronic states", "method": {"name": "r²SCAN+U (U = 1 eV on uranium), with Löwdin's projections of the states", "program": "dft", "known_error": "We haven't tested it with a U on an f shell, and without a U another choice of orbitals often changes a share by 10 to 60% of itself, and typically moves a centre by 0.1 eV, or by 0.3 for an early metal's d and 0.7 for a metal's p."}, "notes": ["The DFT code projects the states on free atoms' orbitals, made orthogonal by Löwdin's method, and our own script averages over energy, so counts and shares are approximate.", "A shell's centre is the mean energy of the middle 80% of its filled states, over all its element's atoms, and its marks are the means around their 10% and 90% points. Its count includes its share of the bonds, so a formally empty shell has one too.", "Energies are from the valence-band top, and states are counted down to −12 eV, or −17 for Pb 6s, Pb 6p, In 5s, In 5p, U 6d and Br 4p. A shell may have gaps between its marks, so its centre is a mean and needn't be a level. Weight in a distant band can pull a mark far out, and the centre too.", "The U lowers the filled states of the shell that it acts on and raises the empty ones, so these figures depend on its size.", "In reality the 5f states of U are much changed by spin–orbit coupling and by correlation, which are left out, so their figures are only a rough guide.", "The shares of the highest filled and the lowest empty state are means over any states that are degenerate with them. Those within 0.3 eV can differ, since a flatter band nearby can outweigh that state.", "The rest of the states lies in shells that aren't named, such as most elements' outer s, or in no orbital, as between the atoms. Most metals' empty p shells aren't projected on, so their neighbours' counts and shares take in part of that weight.", "The d shell of U is wide enough to take in part of the neighbours' states, so its weight in the filled states can be too high.", "These states are calculated without spin–orbit coupling, which would split Br 4p, In 5p and Pb 6p.", "The remaining notes are on the crystal's structure and ground state.", "The ground state's moments on uranium are the spins alone, without the orbital moments that spin–orbit coupling brings. The real moments on uranium, and their order, may be quite different, or they may vanish.", "In our tests on UO₂, CeO₂ and CeF₃, the gap in r²SCAN+U was about 1 to 3 eV too narrow (against the measured gaps in Chen and Kaltsoyannis, J. Phys. Chem. C 126, 11426, 2022; Lukens et al., Chemical Science, 2023; and Itoh et al., Journal of Luminescence, 2009).", "r²SCAN+U can choose the wrong magnetic order, or give one to a crystal that really has none."], "caution": "The crystal's structure or ground state is in some doubt; see the notes after the results.", "values": {"filled_shells": {"Pb 6s": {"electrons_per_atom": 2.0, "centre_eV": -7.2, "lower_mark_eV": -8.1, "upper_mark_eV": -1.5}, "Pb 6p": {"electrons_per_atom": 1.3, "centre_eV": null, "lower_mark_eV": null, "upper_mark_eV": -2.0}, "In 5s": {"electrons_per_atom": 1.9, "centre_eV": -2.2, "lower_mark_eV": -4.2, "upper_mark_eV": -0.2}, "In 5p": {"electrons_per_atom": 0.8, "centre_eV": null, "lower_mark_eV": null, "upper_mark_eV": -0.8}, "U 6d": {"electrons_per_atom": 2.2, "centre_eV": null, "lower_mark_eV": null, "upper_mark_eV": -2.2}, "U 5f": {"electrons_per_atom": 2.8, "centre_eV": -1.23, "lower_mark_eV": -2.4, "upper_mark_eV": -0.6}, "Br 4p": {"electrons_per_atom": 5.3, "centre_eV": -2.38, "lower_mark_eV": -3.7, "upper_mark_eV": -1.2}}, "shares_within_0.3_eV_of_the_valence_band_top_percent": {"Br 4p": 47, "In 5s": 42, "In 5p": 5, "U 5f": 2, "U 6d": 1, "Pb 6p": 1, "Pb 6s": 1, "the rest": 1}, "shares_within_0.3_eV_of_the_conduction_band_bottom_percent": {"U 5f": 84, "Br 4p": 14, "In 5s": 1, "the rest": 1}, "shares_of_the_highest_filled_state_percent": {"Br 4p": 50, "In 5s": 42, "In 5p": 5, "U 5f": 2, "the rest": 1}, "shares_of_the_lowest_empty_state_percent": {"U 5f": 82, "Br 4p": 16, "In 5s": 1, "the rest": 2}, "other_spins_edge_below_the_valence_band_top_eV": 0.03, "other_spins_edge_above_the_conduction_band_bottom_eV": 0.99, "top_and_bottom_have_opposite_spins": true}, "structure": {"cell": {"a": 7.279, "b": 7.974, "c": 8.861, "alpha": 75.4, "beta": 73.37, "gamma": 74.83}, "sites": [["Pb", "1a", 0, 0, 0], ["In", "2i", 0.4393, 0.38, 0.2684], ["U", "1b", 0, 0, 0.5], ["Br", "2i", 0.17, 0.6484, 0.5546], ["Br", "2i", 0.2224, 0.6262, 0.0245], ["Br", "2i", 0.2519, 0.0713, 0.6562], ["Br", "2i", 0.2597, 0.062, 0.1916]], "relaxed_in": "r²SCAN+U (U = 1 eV on uranium)", "starting_structure": "a calculated one from the Alexandria database"}, "ground_state": {"method": "r²SCAN+U", "program": "dft", "energy_above_hull_meV_per_atom": 61, "magnetic_order": "ferromagnetic", "kind_of_order_is_decided_in_this_method": false}, "notes_on_the_results": {"notes": ["Part of Pb 6p lies far down, among the s bands, which pull its lower mark down to −13.8 eV, and can pull its centre too, which comes out at −4.17 eV, so neither is given as a value.", "Part of In 5p lies far down, among the s bands, which pull its lower mark down to −14.4 eV, and can pull its centre too, which comes out at −4.10 eV, so neither is given as a value.", "Part of U 6d lies far down, among the s bands, which pull its lower mark down to −14.7 eV, and can pull its centre too, which comes out at −4.74 eV, so neither is given as a value.", "The remaining notes are on the crystal's structure and ground state.", "The crystal's relaxation moved far from the starting structure.", "The crystal's relaxation began in space group P2/m with 12 atoms in the primitive cell, and didn't keep that symmetry.", "The magnetic order is undecided, since the lowest states are too close to rank with confidence. The spins lie 7.3 Å or more apart and hardly couple, so they would be paramagnetic at all but the lowest temperatures.", "The electrons with a U may settle in several states, and this is the lowest that a search found in this cell. An order of f orbitals can distort a crystal far more here than it really does."]}, "run_times": {"this_property": ["r²SCAN+U single point with density of states (12 atoms, 48 k-points, 448-point k-mesh for the density of states, spin-polarised): 86 s on 16 vCPUs (AMD EPYC)."]}}